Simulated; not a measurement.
{"formula": "Fe2Rh", "space_group": "P-3m1", "property": "magnetocrystalline anisotropy and orbital moments", "method": {"name": "r²SCAN with spin–orbit coupling, in the projected form, by second variation, summed by tetrahedra", "program": "dft", "known_error": "On 20 ferromagnetic metals in our tests, given their measured structures and orders, it had the measured easy direction for 16 and the anisotropy constant within a factor of two for 10, but another order can reverse its sign. r²SCAN has no unique form for spins that can tilt. On 60 random magnets with small cells, in the DFT code but with smearing, older PAW data and coarser k-meshes, the spin–orbit part in its multicollinear form, which we trust less, differed from the projected form's by a median of 21%, and had the other sign for 6. In the projected form, second variation came within 10% of self-consistent runs for 56 of the 58 of those that had both."}, "notes": ["These values belong to the calculated collinear order, which may well not be the real one, and another order would have others.", "The anisotropy is for 0 K, and includes the dipolar energy. We haven't tested the orbital moments against measurements.", "An element's sites are numbered as they come in the structure.", "The remaining notes are on the crystal's structure and ground state.", "r²SCAN puts the magnetic metals Cr, Fe and Co too low in energy beside many of their compounds, so one that has been made can seem unstable, most of all where that element is among its competing phases.", "r²SCAN can give a metal moments that are too large, or that the real one lacks, and can choose the wrong order."], "caution": "The crystal's structure or ground state is in some doubt; see the notes after the results.", "values": {"anisotropy_constant_MJ_per_m3": -0.16, "anisotropy_energy_meV_per_magnetic_atom": -0.019, "easy_plane_at_right_angles_to": "c", "direction_is_clear_of_the_k_point_error": true, "field_that_turns_it_out_of_the_plane_T": 0.19, "spin_magnetisation_T": 2.11, "orbital_moments_μB": {"spins along c": {"Fe1": 0.053, "Fe2": 0.067, "Fe3": 0.059, "Rh": 0.064}, "spins along a": {"Fe1": 0.054, "Fe2": 0.064, "Fe3": 0.061, "Rh": 0.063}}}, "structure": {"cell": {"a": 4.173, "c": 5.125}, "sites": [["Fe", "1a", 0, 0, 0], ["Fe", "1b", 0, 0, 0.5], ["Fe", "2d", "1/3", "2/3", 0.1588], ["Rh", "2d", "1/3", "2/3", 0.6668]], "relaxed_in": "r²SCAN", "starting_structure": "a calculated one from the Alexandria database"}, "ground_state": {"method": "r²SCAN", "program": "dft", "energy_above_hull_meV_per_atom": 2, "magnetic_order": "ferromagnetic"}, "notes_on_the_results": {"notes": ["Spin–orbit coupling is added to the collinear state by second variation. In r²SCAN the spin moments within atomic spheres are Fe1 2.81, Fe2 3.27, Fe3 3.24, Rh 1.01 μB. The magnetic atoms are taken to be those of Fe1, Fe2 and Fe3.", "The spins lie in the plane at right angles to c. Along c they cost 0.0193 meV per magnetic atom more, so K = −0.160 MJ/m³, to within about 0.017 from the k-points and how they are summed.", "In meV per magnetic atom, the energy along a less that along c is made of −0.0155 from spin–orbit coupling in second variation with smearing, −0.0012 from removing the smearing and −0.0026 from the dipolar fields between the atoms (without a sample's shape). Half the change in each element's spin–orbit energy is Fe +0.0052, Rh −0.0208. That splits what two elements cause together equally between them, and would add up to the first part if second order were exact.", "Orbital moments are means over a site's atoms, projected on orthogonalised (Löwdin) atomic orbitals, in second variation, and positive where parallel to the atom's spin.", "As a magnet it has no easy axis, and so no magnetic hardness.", "The dipolar part is summed over the spin density of the run without spin–orbit coupling. It leaves out each atom's field on itself, taking an atom to be all the points that lie nearest to it. With touching spheres as the atoms, it would be −0.0025 meV per magnetic atom, in place of −0.0026.", "In its projected form, r²SCAN sees the spin density only along the direction that is being tested, so a tilt of the spins away from that direction has no exchange field.", "The finest k-mesh has 3,888 points. The directions' energies are summed on it by tetrahedra, which have no smearing but converge more slowly with the k-mesh. The density, the spin and orbital moments and the elements' shares have a Gaussian smearing of 0.1 eV. The PAW data and the cutoff, of 561 eV, are the defaults of the DFT code.", "The remaining notes are on the crystal's structure and ground state.", "The ground state leaves out spin–orbit coupling, which is strong on Rh, and can change or remove the moments, and with them the order and any gap."]}, "run_times": {"this_property": ["r²SCAN single point (6 atoms, 486 k-points, spin-polarised): 14 s on 4 vCPUs (Intel Xeon).", "NumPy and SciPy, dipolar sum over the spin density: 3 s on 4 vCPUs (Intel Xeon).", "r²SCAN single point with force-theorem magnetic anisotropy, continued from the converged state (6 atoms, 486 k-points, 3,888-point k-mesh for the non-self-consistent bands, spin-polarised): 2.1 min on 4 vCPUs (Intel Xeon).", "Together these used 9.5 vCPU-minutes."]}}